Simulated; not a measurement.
{"formula": "C14H15N3O4S", "space_group": "P-1", "property": "refractive index and optical absorption", "method": {"name": "r²SCAN+rVV10 by independent particles, moved to HSE06's gap, without excitons, local fields, phonons or spin–orbit coupling", "program": "dft", "known_error": "In our tests on three crystals of molecules or rare-gas atoms the refractive index was 6 to 9% too high, partly because their relaxed cells are denser than the measured ones."}, "notes": ["Local fields, which are strong in a molecule or a molecular ion, would lower the index most along its bonds, and can halve the birefringence, though they hardly changed a carbonate's.", "The onsets rest on HSE06's gap, which is too narrow in such crystals, and leave out excitons, which lower a real edge and so take back much of that error, or reverse it. In our two tests, that gap lay 0.3 and 0.4 eV above the measured edge of absorption.", "Coordinates of k are in the reciprocal axes of the conventional cell."], "caution": "The crystal's structure or ground state is in some doubt; see the notes after the results.", "values": {"refractive_index_at_long_wavelengths": 1.82, "electronic_permittivity": 3.33, "refractive_index_at_589_nm": 1.9, "refractive_index_at_589_nm_by_polarisation": {"at 36° from b": 1.81, "at 21° from c": 1.9, "nearly perpendicular to the bc plane": 1.97}, "birefringence_at_long_wavelengths": 0.133, "birefringence_at_589_nm": 0.157, "abbe_number": 13, "onset_of_direct_absorption_at_1_per_μm_eV": 2.93, "onset_above_band_gap_eV": 0.14, "onset_of_direct_absorption_at_10_per_μm_eV": 4.07, "direct_absorption_at_589_nm_per_μm": 0, "efficiency_of_an_ideal_solar_cell_0.5_μm_thick_by_direct_absorption_percent": 5.0}, "structure": {"cell": {"a": 7.323, "b": 8.962, "c": 11.201, "alpha": 73.97, "beta": 75.17, "gamma": 83.31}, "sites": [["C", "2i", 0.0628, 0.1253, 0.1003], ["C", "2i", 0.115, 0.2507, -0.0036], ["C", "2i", 0.1417, 0.9758, 0.1037], ["C", "2i", 0.2503, 0.1977, 0.4247], ["C", "2i", 0.2534, 0.2281, 0.8912], ["C", "2i", 0.2676, 0.7014, 0.4993], ["C", "2i", 0.2777, 0.9539, 0.9975], ["C", "2i", 0.289, 0.3012, 0.5896], ["C", "2i", 0.319, 0.371, 0.7834], ["C", "2i", 0.3337, 0.0792, 0.8925], ["C", "2i", 0.368, 0.5636, 0.2054], ["C", "2i", 0.3764, 0.119, 0.3287], ["C", "2i", 0.3904, 0.6651, 0.3811], ["C", "2i", 0.4173, 0.3354, 0.658], ["H", "2i", 0.0465, 0.3638, -0.0023], ["H", "2i", 0.0924, 0.8804, 0.1856], ["H", "2i", 0.1344, 0.6445, 0.525], ["H", "2i", 0.1437, 0.122, 0.4934], ["H", "2i", 0.1451, 0.6323, 0.333], ["H", "2i", 0.1796, 0.304, 0.3786], ["H", "2i", 0.1941, 0.4481, 0.7712], ["H", "2i", 0.2361, 0.8267, 0.4835], ["H", "2i", 0.29, 0.0785, 0.2786], ["H", "2i", 0.3389, 0.838, 0.996], ["H", "2i", 0.3358, 0.6666, 0.5787], ["H", "2i", 0.3871, 0.4959, 0.9021], ["H", "2i", 0.4407, 0.0606, 0.8104], ["H", "2i", 0.4554, 0.0194, 0.3766], ["H", "2i", 0.4768, 0.1992, 0.2583], ["O", "2i", 0.1172, 0.9545, 0.6938], ["O", "2i", 0.1173, 0.3268, 0.6192], ["O", "2i", 0.1703, 0.7204, 0.8033], ["O", "2i", 0.3725, 0.2374, 0.4935], ["N", "2i", 0.0848, 0.8479, 0.7915], ["N", "2i", 0.2891, 0.627, 0.306], ["N", "2i", 0.4443, 0.4534, 0.8242], ["S", "2i", 0.2304, 0.5041, 0.1302]], "relaxed_in": "r²SCAN+rVV10", "starting_structure": "a measured one from the Crystallography Open Database"}, "ground_state": {"method": "r²SCAN+rVV10", "program": "dft", "energy_above_hull_meV_per_atom": 277, "magnetic_order": "none"}, "notes_on_the_results": {"notes": ["Every transition is moved up by 0.92 eV, which makes the least direct gap 2.79 eV, as in HSE06. That is also its band gap.", "The transition across r²SCAN+rVV10's least direct gap, at the zone-boundary point k = (0.5, 0, 0), is forbidden or nearly so: its Kane energy 2|p|²/m is under 0.01 eV. The first transition at that point whose mean Kane energy is 1 eV or more lies 1.47 eV higher.", "Some polarisation reaches 1 per μm at 2.80 eV, and at 3.03 eV all of them do, a spread of 0.23 eV. The first polarisation lies at 39° from a and the last at 37° from a, 68° apart. In between, the strongest absorption falls back to 0.92 per μm, at 2.89 eV.", "Up to 10 eV, the mean ε₂, smoothed by 0.1 eV, has 5 peaks, of which the lowest in energy and the most prominent are 0.45 at 3.1 eV, 5.9 at 4.2 eV, 2.8 at 5.6 eV and 3.6 at 6.5 eV.", "Sunlight (AM1.5G) offers 3.2 mA/cm² above the band gap of 2.79 eV, of which a film 500 nm thick on a mirror, with no reflection at its front, absorbs 2.2. With only the radiative loss of a perfect absorber with that gap, a film's efficiency would be 5.0%.", "The remaining notes are on the crystal's structure and ground state.", "Its volume ends 6% smaller than in the measured structure from which it began. The calculation leaves out thermal and zero-point expansion.", "In our tests on crystals of molecules, so narrow a gap in r²SCAN+rVV10 was typically 25 to 40% narrower than HSE06's, which may itself be too narrow."]}, "run_times": {"this_property": ["HSE06 single point with band energies (74 atoms, 18 k-points, bands at 6 k-points): 80 s on 32 vCPUs (Intel Xeon).", "r²SCAN+rVV10 single point with independent-particle optics (74 atoms, 30 k-points, 287 bands, k·p interpolation between the k-points): 41 s on 16 vCPUs (AMD EPYC).", "r²SCAN+rVV10 single point with independent-particle optics (74 atoms, 30 k-points, 1 k-point for the optics, 94 empty bands): 34 s on 16 vCPUs (AMD EPYC).", "Together these used 63 vCPU-minutes."]}}